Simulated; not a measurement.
{"formula": "Na3MoO4Cl", "space_group": "P4/nmm", "property": "relaxed structure and ground state", "method": {"name": "LAK", "program": "VASP 6.6.1", "in_general": "The crystal is relaxed with density functional theory in VASP, a plane-wave PAW code, using LAK, a meta-GGA functional, with spin. DFT starts from a learned potential's guess (PET-MAD or PET-OMat) where that lies near the starting structure, and from the starting structure too where the guess goes far. A few collinear magnetic orders are tried wherever a moment survives, and the relaxation keeps the starting symmetry unless such an order lowers it. All this is at 0 K, for perfectly ordered crystals, without zero-point energy, spin–orbit coupling, a Hubbard U or long-range dispersion forces. VASP gives the energies, forces and stresses, and our own optimiser moves the atoms and the cell, with the stress corrected for the finite cutoff."}, "structure": {"origin_choice": 2, "cell": {"a": 7.397, "c": 5.259}, "sites": [["Na", "2c", 0.25, 0.25, 0.3534], ["Na", "4d", 0, 0, 0], ["Mo", "2b", 0.75, 0.25, 0.5], ["O", "8i", 0.25, 0.5586, 0.296], ["Cl", "2c", 0.25, 0.25, 0.8381]], "relaxed_in": "LAK", "starting_structure": "a measured one from the Crystallography Open Database", "before_relaxation": {"space_group": "P4/nmm", "origin_choice": 2, "cell": {"a": 7.494, "c": 5.341}, "sites": [["Na", "2c", 0.25, 0.25, 0.3642], ["Na", "4d", 0, 0, 0], ["Mo", "2b", 0.75, 0.25, 0.5], ["O", "8i", 0.25, 0.5616, 0.3025], ["Cl", "2c", 0.25, 0.25, 0.8478]]}}, "values": {"volume_Å3_per_atom": 15.99, "density_g_per_cm3": 3.05, "formation_energy_eV_per_atom": -2.3, "band_gap_eV": 4.78, "least_direct_gap_eV": 4.82, "magnetic_order": "none"}, "measured": ["Measured at an unlisted temperature: a = 7.494 Å and c = 5.341 Å (Han et al., Journal of Solid State Chemistry, 2016; COD 1561543). The relaxed volume is 4.1% smaller. In the measured cell, the relaxed fractional coordinates put every atom within 0.06 Å of its measured place."], "notes_on_the_results": {"notes": ["Relaxed Na₃MoO₄Cl: space group P4/nmm, 18 atoms in the primitive cell, 15.99 Å³ per atom, 3.05 g/cm³", "Neighbours: Na1 has 4 O at 2.30 Å and 2 Cl at 2.55 and 2.71 Å [NaO₄Cl₂ octahedron, angles 82 to 98°]. Na2 has 4 O at 2.46 Å and 2 Cl at 2.75 Å [NaO₄Cl₂ octahedron, angles 79 to 101°]. Mo has 4 O at 1.78 Å [MoO₄ tetrahedron]. O has 1 Mo at 1.78 Å and 3 Na (1 at 2.30 and 2 at 2.46 Å). Cl has 6 Na (1 at 2.55, 1 at 2.71 and 4 at 2.75 Å). The shortest Na–Na distance is 3.21 Å and Na–Mo 3.71 Å.", "Formation energy: −2.300 eV per atom, from bcc Na (space group Im-3m), bcc Mo (space group Im-3m), O₂ molecules and Cl₂ molecules.", "Magnetism: no moments survive from a start with parallel spins.", "Band gap (LAK): 4.78 eV, indirect, from Z to Γ. The least direct gap is 4.82 eV, at Γ."]}, "run_times": {"this_calculation": ["VASP, LAK single point, 2 runs (18 atoms): 6.0 min (16 k-points, spin-polarised, light settings) and 7.8 min (72 k-points) on 4 vCPUs (AMD EPYC).", "The learned potential PET-OMat, finite-difference Hessian to precondition DFT's relaxation (18 atoms): 10 s on 4 vCPUs (AMD EPYC).", "VASP, LAK relaxation (18 atoms, 16 k-points, 4 steps): 5.6 min on 16 vCPUs (AMD EPYC).", "VASP, LAK single point with band energies (18 atoms, 45 k-points, bands at 56 k-points): 4.4 min on 16 vCPUs (AMD EPYC).", "Together these used 3.6 vCPU-hours."]}}